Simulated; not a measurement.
{"formula": "Sr3Co2Ge7", "space_group": "Cmmm", "property": "relaxed structure and formation energy", "method": {"name": "r²SCAN", "program": "dft", "known_error": "On magnetic metals in our tests, it missed measured formation enthalpies by 0.08 eV per atom and volumes by 2% on average. Its competing phases and elements may have used any of our builds. Put on one zero, their energies agreed within 0.13 meV per atom in nine of ten, but about one magnetic run in fifty ended in another state."}, "notes": ["A learned potential took the relaxation's first steps, and DFT finished it. No distortion of lower symmetry was looked for, except any that an order of spins or orbitals brings, so the crystal may be unstable against one.", "The hull is built from a list of measured and predicted phases of these elements, in the same method. Most of those were relaxed by a learned potential and then loosely by DFT, which in a few left the potential's cell as it was.", "In our tests the cohesive energies of 22 transition metals missed by 0.4 eV per atom on average, and a compound carries its elements' errors in proportion.", "The states at the Fermi level are averaged over about 0.1 eV.", "A label such as Sr1 counts that element's sites, in the structure's order.", "The formation energy is relative to fcc Sr (ferromagnetic in r²SCAN, unlike the real metal; the moments lower that metal by about 8 meV per Sr atom), ferromagnetic fcc Co (lower in r²SCAN than its usual form) and diamond Ge.", "Our list of phases has no other structure of this formula, so none was compared.", "r²SCAN puts the magnetic metals Cr, Fe and Co too low in energy beside many of their compounds, so one that has been made can seem unstable, most of all where that element is among its competing phases. In our tests, the formation energies of CoSb, Co₂P, Zr₂Co, HfCo₂, FeGe, FeSi and Cr₃Si lay about 0.1 to 0.2 eV per atom above measured ones, but those of Pt's alloys with Cr or Fe (CrPt₃, FePt, FePt₃ and Fe₃Pt) lay about as far below."], "caution": "Some of these results are doubtful; see the notes after them.", "values": {"formation_energy_eV_per_atom": -0.314, "energy_above_hull_meV_per_atom": 136, "cohesive_energy_eV_per_atom": 3.81, "band_gap_eV": 0.0, "states_at_fermi_level_per_eV_per_atom": 0.53, "unenhanced_sommerfeld_coefficient_mJ_per_K2_per_mol_of_atoms": 1.24, "density_g_per_cm3": 6.03, "volume_Å3_per_atom": 20.41, "magnetic_order": "antiferromagnetic", "kind_of_order_is_decided_in_this_method": true, "net_moment_μB_per_formula_unit": 0.0, "dimensions_of_bonding": 3, "is_polar": false, "nearest_neighbours_Å": {"Co–Ge": 2.34, "Sr–Ge": 3.08}, "neighbours": {"Sr1": "12 Ge (4 at 3.08 and 8 at 3.18 Å) and 2 Co at 3.29 Å", "Sr2": "10 Ge at 3.21 to 3.34 Å and 4 Co at 3.41 Å", "Co": "5 Ge (2 at 2.34, 1 at 2.36 and 2 at 2.44 Å) and 5 Sr (1 at 3.29 and 4 at 3.41 Å)", "Ge1": "4 Sr at 3.08 Å and 4 Ge at 3.13 Å", "Ge2": "1 Co at 2.36 Å, 2 Ge at 2.67 Å and 6 Sr (4 at 3.21 and 2 at 3.34 Å)", "Ge3 and Ge4": "2 Co at 2.34 to 2.44 Å (131 to 133° apart), 6 Ge at 3.08 to 3.23 Å and 4 Sr at 3.18 to 3.27 Å"}, "lowest_mixture_of_other_formulas": [{"formula": "SrGe2", "space_group": "P-3m1", "share_of_atoms": 0.625, "formation_energy_eV_per_atom": -0.572, "structure_is_from": "the Materials Project"}, {"formula": "SrCo2Ge2", "space_group": "I4/mmm", "share_of_atoms": 0.208, "formation_energy_eV_per_atom": -0.362, "structure_is_from": "the Materials Project"}, {"formula": "CoGe", "space_group": "Pnma", "share_of_atoms": 0.167, "formation_energy_eV_per_atom": -0.104, "structure_is_by_analogy": true}], "energy_above_that_mixture_meV_per_atom": 136}, "structure": {"cell": {"a": 4.285, "b": 25.787, "c": 4.432}, "sites": [["Sr", "2a", 0, 0, 0], ["Sr", "4j", 0, 0.3162, 0.5], ["Co", "4i", 0, 0.1277, 0], ["Ge", "2c", 0.5, 0, 0.5], ["Ge", "4i", 0, 0.219, 0], ["Ge", "4i", 0, 0.4089, 0], ["Ge", "4j", 0, 0.0882, 0.5]], "relaxed_in": "r²SCAN", "before_relaxation": {"source": "a calculated one from the Alexandria database", "space_group": "Cmmm", "cell": {"a": 4.319, "b": 25.859, "c": 4.457}, "sites": [["Sr", "2a", 0, 0, 0], ["Sr", "4j", 0, 0.3166, 0.5], ["Co", "4i", 0, 0.1274, 0], ["Ge", "2c", 0.5, 0, 0.5], ["Ge", "4i", 0, 0.2191, 0], ["Ge", "4i", 0, 0.4103, 0], ["Ge", "4j", 0, 0.0882, 0.5]]}}, "notes_on_the_results": {"notes": ["DFT often gives a metal weak moments that the real one lacks, so this one's may not be real."]}, "run_times": {"relaxation_and_ground_state": ["The learned potential PET-OMat, first guess at the structure, which DFT may not use (12 atoms): 9 s on 4 vCPUs (AMD EPYC).", "r²SCAN single point, 3 runs (12 atoms): from 15 s (160 k-points, light settings) to 43 s (160 k-points, spin-polarised, light settings) on 4 vCPUs, summing to 83 s.", "r²SCAN single point, 15 runs (spin-polarised): from 13 s (24 atoms, 80 k-points, light settings) to 66 s (24 atoms, 240 k-points) on 16 vCPUs, summing to 7.9 min.", "r²SCAN relaxation, 3 runs (spin-polarised, 5 steps): from 28 s (12 atoms, 243 k-points) to 49 s (24 atoms, 96 k-points) on 16 vCPUs, summing to 2.1 min.", "r²SCAN single point (12 atoms, 160 k-points, spin-polarised, light settings): 3.6 min on 4 vCPUs (AMD EPYC).", "r²SCAN single point with band energies (24 atoms, 240 k-points, bands at 118 k-points, spin-polarised): 1.7 min on 16 vCPUs (AMD EPYC).", "Together these used 3.5 vCPU-hours."]}}